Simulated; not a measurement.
{"formula": "CsAuBr6", "space_group": "P-1", "property": "relaxed structure and formation energy", "method": {"name": "r²SCAN+rVV10", "program": "dft"}, "notes": ["A learned potential took the relaxation's first steps, and DFT finished it. No distortion of lower symmetry was looked for, except any that an order of spins or orbitals brings, so the crystal may be unstable against one.", "The values with spin–orbit coupling rest on a further run, with no atom moved. All the others leave it out.", "The hull is built from a list of measured and predicted phases of these elements, in the same method. Most of those were relaxed by a learned potential and then loosely by DFT, which in a few left the potential's cell as it was.", "In our tests the cohesive energies of 22 transition metals missed by 0.4 eV per atom on average, and a compound carries its elements' errors in proportion.", "A label such as Br1 counts that element's sites, in the structure's order.", "The formation energy is relative to bcc Cs, fcc Au and solid Br₂.", "Our list of phases has no other structure of this formula, so none was compared.", "In our tests on compounds of Rh, Ir, Pd, Pt or Au with oxygen or a halogen, the gap in r²SCAN+rVV10 was typically 30 to 50% narrower than HSE06's, which may itself be too wide."], "values": {"formation_energy_eV_per_atom": -0.657, "energy_above_hull_meV_per_atom": 4, "cohesive_energy_eV_per_atom": 2.34, "band_gap_eV": 1.34, "gap_is_direct": false, "least_direct_gap_eV": 1.53, "density_g_per_cm3": 4.98, "volume_Å3_per_atom": 33.76, "magnetic_order": "none", "formation_energy_with_spin_orbit_eV_per_atom": -0.658, "band_gap_with_spin_orbit_eV": 1.31, "least_direct_gap_with_spin_orbit_eV": 1.44, "dimensions_of_bonding": 3, "is_polar": false, "nearest_neighbours_Å": {"Br–Br": 2.43, "Au–Br": 2.45, "Cs–Br": 3.66}, "neighbours": {"Cs": "12 Br at 3.66 to 4.00 Å [distorted CsBr₁₂ cuboctahedron]", "Au": "4 Br at 2.45 Å [AuBr₄ square]", "Br1": "1 Br at 2.43 Å and 3 Cs (1 at 3.74, 1 at 3.84 and 1 at 4.00 Å)", "Br2": "1 Au at 2.45 Å and 1 Cs at 3.84 Å", "Br3": "1 Au at 2.45 Å and 2 Cs at 3.66 and 3.68 Å"}, "lowest_mixture_of_other_formulas": [{"formula": "CsAuBr4", "space_group": "P2_1/c", "share_of_atoms": 0.75, "formation_energy_eV_per_atom": -0.882, "structure_is_by_analogy": true}, {"formula": "Br2", "share_of_atoms": 0.25}], "energy_above_that_mixture_meV_per_atom": 4}, "structure": {"cell": {"a": 4.789, "b": 7.175, "c": 8.735, "alpha": 98.31, "beta": 91.5, "gamma": 113.99}, "sites": [["Cs", "1a", 0, 0, 0], ["Au", "1f", 0.5, 0, 0.5], ["Br", "2i", 0.2064, 0.5816, 0.1046], ["Br", "2i", 0.2998, 0.2358, 0.638], ["Br", "2i", 0.347, 0.7783, 0.6983]], "relaxed_in": "r²SCAN+rVV10", "before_relaxation": {"source": "a guess, made by putting other elements into another crystal's structure, and relaxing or resizing it with learned potentials", "space_group": "P-1", "cell": {"a": 5.423, "b": 7.334, "c": 8.038, "alpha": 97.87, "beta": 94.03, "gamma": 109.31}, "sites": [["Cs", "1a", 0, 0, 0], ["Au", "1f", 0.5, 0, 0.5], ["Br", "2i", 0.1947, 0.5708, 0.1015], ["Br", "2i", 0.3162, 0.2369, 0.6399], ["Br", "2i", 0.3747, 0.7931, 0.7173]]}}, "notes_on_the_results": {"notes": ["No moments survive from a start with parallel spins.", "The band gap is indirect, from a point near k = (0.44, 0, −0.31) to the zone-boundary point k = (0, 0.5, −0.5). The least direct gap lies at the zone-boundary point k = (0, 0.5, −0.5). Here k is in the reciprocal axes of the conventional cell."], "on_the_method": {"known_error": "On compounds with a large volume per atom in our tests, it missed measured formation enthalpies by 0.06 eV per atom and volumes by 1.7% on average. Its competing phases and elements may have used any of our builds. Put on one zero, their energies agreed within 0.13 meV per atom in nine of ten, but about one magnetic run in fifty ended in another state."}}, "run_times": {"relaxation_and_ground_state": ["The learned potential PET-MAD, first guess at the structure, which DFT may not use (8 atoms): 14 s on 4 vCPUs (AMD EPYC).", "r²SCAN+rVV10 single point, 2 runs (8 atoms): 9 s (24 k-points) and 19 s (36 k-points, spin-polarised) on 4 vCPUs (Intel Xeon).", "r²SCAN+rVV10 single point (8 atoms, 160 k-points): 6 s on 16 vCPUs (AMD EPYC).", "r²SCAN+rVV10 relaxation, 2 runs (8 atoms): 7 s (40 k-points, 7 steps) and 8 s (36 k-points, 12 steps) on 16 vCPUs (AMD EPYC).", "r²SCAN+rVV10 single point with band energies (8 atoms, 40 k-points, bands at 141 k-points): 4 s on 16 vCPUs (AMD EPYC).", "r²SCAN+rVV10 single point with band energies (8 atoms, 40 k-points, bands at 22 k-points): 12 s on 4 vCPUs (Intel Xeon).", "r²SCAN+rVV10+SOC single point with band energies (8 atoms, 24 k-points, bands at 14 k-points): 5 s on 16 vCPUs (AMD EPYC).", "Together these used 12 vCPU-minutes."]}}